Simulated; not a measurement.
{"formula": "Ca5NbN5", "space_group": "Pbcm", "property": "spin–orbit splittings at the band edges", "method": {"name": "r²SCAN with spin–orbit coupling", "program": "dft", "known_error": "In our tests on 11 semiconductors with no atom heavier than tellurium, r²SCAN's split-off energies were typically 5% under the measured ones (in Carrier and Wei, arXiv:cond-mat/0403409), while its gaps are usually too narrow, and its spin splittings have had only one test against measurement (Sakano et al., arXiv:1205.3005)."}, "notes": ["The bands, and so the gap, were made self-consistent with spin–orbit coupling, with no atom moved.", "The crystal has an inversion, which with time reversal keeps every level twofold, so no band's spins are split.", "Coordinates of k are in the reciprocal axes of the conventional cell.", "The remaining notes are on the crystal's structure and ground state.", "The gap in r²SCAN is typically 20 to 30% too narrow, by our tests."], "values": {"r²SCAN_gap_without_the_coupling_eV": 1.98, "r²SCAN_gap_with_the_coupling_eV": 1.98, "valence_top_at": "zone-boundary point k = (0.5, 0, 0)", "conduction_bottom_at": "Γ", "valence_spin_splitting_meV": 0, "valence_spin_splitting_coefficient_α_eV_Å": 0, "conduction_spin_splitting_meV": 0, "conduction_spin_splitting_coefficient_α_eV_Å": 0}, "structure": {"cell": {"a": 6.134, "b": 16.93, "c": 6.881}, "sites": [["Ca", "4c", 0.0284, 0.25, 0], ["Ca", "4d", 0.1757, 0.081, 0.25], ["Ca", "4d", 0.4964, 0.2356, 0.25], ["Ca", "8e", 0.3113, 0.58, 0.0057], ["Nb", "4d", 0.2586, 0.4068, 0.25], ["N", "4d", 0.0417, 0.9431, 0.25], ["N", "4d", 0.1521, 0.6761, 0.25], ["N", "4d", 0.4629, 0.4935, 0.25], ["N", "8e", 0.3419, 0.157, 0.5218]], "relaxed_in": "r²SCAN", "starting_structure": "a guess, made by putting other elements into another crystal's structure, and relaxing or resizing it with learned potentials"}, "ground_state": {"method": "r²SCAN", "program": "dft", "energy_above_hull_meV_per_atom": 0, "magnetic_order": "none"}, "notes_on_the_results": {"notes": ["Without the coupling, neither edge is a threefold level that lies clear of the other bands, so no split-off energy is given."]}, "run_times": {"this_property": ["r²SCAN+SOC single point with band energies (44 atoms, 18 k-points, with a search for the band edges over many further k-points): 54 s on 16 vCPUs (AMD EPYC)."]}}